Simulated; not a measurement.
{"formula": "ScFe2Ge2", "space_group": "I4/mmm", "property": "magnetic ground state among collinear orders", "method": {"name": "r²SCAN", "program": "dft", "known_error": "On metals of V to Ni other than oxides and halides in our tests, it told rightly whether a magnet has a net moment or is an antiferromagnet in 82 of 96, made strong magnets' net moments 14% too large on average, and gave moments to 13 of 22 that have no magnetic order. Its competing phases and elements may have used any of our builds. Put on one zero, their energies agreed within 0.13 meV per atom in nine of ten, but about one magnetic run in fifty ended in another state."}, "notes": ["The moments are spins alone, and a site's is that within a sphere whose radius is about 0.4 of its atom's shortest bond.", "Moments that are too large can reverse the polarisation's sign, as they do in iron.", "r²SCAN puts the magnetic metals Cr, Fe and Co too low in energy beside many of their compounds, so one that has been made can seem unstable, most of all where that element is among its competing phases.", "In our tests r²SCAN made most magnetic metals' net moments too large, a few by over half. A weak moment can be several times too large, and even a large one may not be real."], "caution": "Some of these results are doubtful; see the notes after them.", "values": {"magnetic_order": "ferromagnetic", "kind_of_order_is_decided_in_this_method": true, "net_moment_μB_per_formula_unit": 5.26, "magnetisation_T": 0.79, "site_moments_μB": {"Fe": 2.72, "Ge": -0.05}, "spin_polarisation_at_fermi_level_percent": -14, "list_of_orders": [{"order": "parallel spins", "energy_meV_per_magnetic_atom": 0}, {"order": "spins opposed in none of the Fe–Fe pairs at 2.66 Å and half at 5.47 Å", "energy_meV_per_magnetic_atom": 17.3}, {"order": "spins opposed in none of the Fe–Fe pairs at 2.66 Å and all at 5.47 Å", "energy_meV_per_magnetic_atom": 44}, {"order": "spins opposed in 1/4 of the Fe–Fe pairs at 2.66 Å and none at 5.47 Å", "energy_meV_per_magnetic_atom": 126}, {"order": "spins opposed in all of the Fe–Fe pairs at 2.66 Å and none at 5.47 Å", "energy_meV_per_magnetic_atom": 295}]}, "structure": {"cell": {"a": 3.767, "c": 10.938}, "sites": [["Sc", "2a", 0, 0, 0], ["Fe", "4d", 0, 0.5, 0.25], ["Ge", "4e", 0, 0, 0.3905]], "relaxed_in": "r²SCAN", "starting_structure": "a calculated one from the Alexandria database"}, "ground_state": {"method": "r²SCAN", "program": "dft", "energy_above_hull_meV_per_atom": 20}, "notes_on_the_results": {"notes": ["By their coarse meshes of k-points, the list's energies can be several meV off.", "The polarisation is averaged over about 0.1 eV, and is negative since it favours the minority spin.", "This is the lowest state found from 11 collinear starts. The list's distances and energies, per Fe, are from rougher runs with fewer k-points, on the structure relaxed from parallel spins. With the two compared states relaxed and with the full k-points, the best other state of short period (spins opposed in none of the pairs at 2.66 Å and all at 5.47 Å) lies 45 meV per Fe higher. An order that turns over less often, as with two layers up and two down, or unevenly, as with one spin in four, lies closer to parallel spins, at +19.4 meV per Fe with the full k-points, but isn't counted as the best other state. The list leaves out further states, from +177 up."]}}